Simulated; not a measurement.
{"formula": "SrAu6Sn2", "space_group": "P4/mmm", "property": "Mössbauer parameters", "of": {"nucleus": "197Au"}, "method": {"name": "r²SCAN", "program": "dft", "known_error": "Those of linear gold(I) were 11 to 38% too small, and those of square-planar gold(III) up to 1.9 mm/s off, most of all where the measured one is near zero."}, "notes": ["Spin–orbit coupling is left out, which can move the gradients at and beside Au and Sn. In our tests it moved some heavy elements' by next to nothing, and Bi's in Bi₂Se₃ by over half."], "caution": "Some of these results are doubtful; see the notes after them.", "structure": {"cell": {"a": 4.796, "c": 8.635}, "sites": [["Sr", "1a", 0, 0, 0], ["Au", "1b", 0, 0, 0.5], ["Au", "1d", 0.5, 0.5, 0.5], ["Au", "4i", 0, 0.5, 0.3127], ["Sn", "2h", 0.5, 0.5, 0.1639]], "relaxed_in": "r²SCAN", "starting_structure": "a guess, made by putting other elements into a known structure and scaling its cell"}, "values": {"sites": {"Au1": {"isomer_shift_mm_per_s": null, "quadrupole_splitting_mm_per_s": 0.62, "Vzz_1e21_V_per_m2": 5.84, "asymmetry": 0, "Vzz_axis": "along c"}, "Au2": {"isomer_shift_mm_per_s": null, "quadrupole_splitting_mm_per_s": 0.44, "Vzz_1e21_V_per_m2": 4.18, "asymmetry": 0, "Vzz_axis": "along c (towards a neighbouring Sn)"}, "Au3": {"isomer_shift_mm_per_s": null, "quadrupole_splitting_mm_per_s": 0.99, "Vzz_1e21_V_per_m2": 9.37, "asymmetry": 0.02, "Vzz_axis": "at right angles to c"}}}, "ground_state": {"method": "r²SCAN", "program": "dft", "energy_above_hull_meV_per_atom": 83, "magnetic_order": "none"}, "notes_on_the_results": {"notes": ["The parameters are for atoms at rest. Velocities are for the γ ray of 77.3 keV. The splitting has the sign of eQVzz, for the ground level's tabulated quadrupole moment Q of +547 mb (Stone, IAEA, INDC(NDS)-0833, 2021). A site's number counts its element's sites in the structure's order.", "At Au1 the isomer shift comes out as +0.09 mm/s.", "At Au2 the isomer shift comes out as −0.04 mm/s.", "At Au2, a coarser mesh of k-points changes the quadrupole splitting by 0.05 mm/s.", "At Au3 the isomer shift comes out as +1.37 mm/s.", "At Au3, a coarser mesh of k-points changes the quadrupole splitting by 0.05 mm/s.", "By Löwdin's projections in the DFT code, Au1's d orbitals hold 9.81 electrons, and dxy + dx²−y² − (dxz + dyz)/2 − dz² is −0.01, with z along the axis of Vzz; Au2's d orbitals hold 9.74 electrons, and dxy + dx²−y² − (dxz + dyz)/2 − dz² is +0.04, with z along the axis of Vzz; Au3's d orbitals hold 9.72 electrons, and dxy + dx²−y² − (dxz + dyz)/2 − dz² is −0.07, with z along the axis of Vzz. These counts move charge from anions to cations, so they compare only between sites with like neighbours, and to about 0.03 electron. A positive imbalance makes Vzz more positive, but uneven p orbitals, which aren't counted, often outweigh it.", "The isomer shift is against a source in Pt, from the density at the nucleus by a straight line that is fitted to the measured shifts of 12 sites. It misses those by nearly a fifth of their range, so the shift isn't given as a value."]}, "run_times": {"this_property": ["r²SCAN single point with electric field gradients (9 atoms, 1,944 k-points): 3.2 min on 4 vCPUs (Intel Xeon).", "r²SCAN single point with electric field gradients on a coarser k-mesh as a check (9 atoms, 968 k-points): 97 s on 4 vCPUs (Intel Xeon).", "r²SCAN single point (9 atoms, 432 k-points): 20 s on 4 vCPUs (AMD EPYC).", "Together these used 21 vCPU-minutes."]}}